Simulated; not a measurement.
{"formula": "HfMoAl6", "space_group": "P4/mmm", "property": "Bader charges", "method": {"name": "r²SCAN, with Bader's analysis of the density", "program": "our DFT code", "known_error": "In our tests on over 100 crystals, our DFT code's and VASP's mean charges of an element differed by 0.01 e in the median, and by about 0.3 e at most, in perchlorates, where our DFT code's match a calculation with all the electrons."}, "notes": ["Sites are numbered by element in the order of the structure's list, and are given only where an element's atoms differ by 0.05 e or more.", "A Bader charge is not an oxidation state: in a salt it's usually smaller, and in an alloy it also counts how the atoms share the space.", "Our own script averages the atoms' charges, and gives any maximum of the density on a bond between two like atoms of a non-metal or metalloid to those atoms.", "Electrons between the atoms, as in an electride, count as an atom's unless the density has a maximum there.", "The values leave out spin–orbit coupling."], "values": {"mean_charges_e": {"Hf": 0.61, "Mo": -1.98, "Al": 0.23}, "charges_of_unlike_sites_e": {"Al1": 0.79, "Al2": -0.21, "Al3": 0.2}, "mean_basin_volumes_Å3": {"Hf": 16.6, "Mo": 26.2, "Al": 14.0}}, "structure": {"cell": {"a": 3.847, "c": 8.55}, "sites": [["Hf", "1a", 0, 0, 0], ["Mo", "1d", 0.5, 0.5, 0.5], ["Al", "1b", 0, 0, 0.5], ["Al", "1c", 0.5, 0.5, 0], ["Al", "4i", 0, 0.5, 0.2546]], "relaxed_in": "r²SCAN", "starting_structure": "a calculated one, made by putting other elements into a structure from the Materials Project or the Crystallography Open Database and relaxing it with the learned potential PET-OMat"}, "ground_state": {"method": "r²SCAN", "program": "our DFT code", "energy_above_hull_meV_per_atom": 18, "magnetic_order": "none"}, "run_times": {"this_property": ["Our DFT code, r²SCAN single point with Bader charges (8 atoms, 648 k-points): 38 s on 4 vCPUs (AMD EPYC)."]}}